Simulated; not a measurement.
{"what": "The least recoil energy that knocks SiCl off a surface, as in sputtering and in the ion step of plasma atomic layer etching", "surface": "Si(100)-(2×1), with one H on each dimer atom, then modified (H replaced by Cl: 1 in the cell, or 0.8 per nm²)", "kick": "It's given to the group SiCl, led by its Si, along the outward normal. All its atoms get the same velocity, whereas a real collision usually hits one. Of a recoil of the Si alone, only 44% would be the motion of the group as a whole, so its threshold could be quite different.", "series": "Other records change the material, its ending, the modifier, its coverage, the kicked atoms or the angle.", "method": "Born–Oppenheimer molecular dynamics in plane-wave PAW DFT, with r²SCAN in VASP, a cutoff of 400 eV and no dipole correction. It has a shifted 2×2 mesh, Gaussian smearing of 0.08 eV, whose free energy it follows, and the PAW files Cl, H and Si.", "search": "The kicked atoms are given one common velocity, and the rest start still, at 0 K. Velocity Verlet moves them on VASP's forces, with no thermostat and a time step that keeps each move under about 0.1 Å. As bonds stretch, the electrons are solved again from spin-polarised starts, and a lower state is taken. A trial near the threshold then goes back to about where that state became the lower. The energy that it still gains is added to the outward motion of the kicked atoms and their ligands. A trial ends once the leading atom has turned back, or has come clear, with whatever it carries, by 2.5 Å more than the covalent radii's sum and at least 4 Å, or by 0.8 Å less once it's over the whole slab and pulled by under 0.2 eV/Å. One that does neither in 1.6 ps or 700 steps, or that nears the slab's next image, counts as not leaving. One that is clear counts as leaving if it has energy to spare. That is its kinetic energy along the normal, less the binding that remains and the numerical drift of the total energy, of which a hot molecule, or one with atoms that weren't kicked, is charged only its rise's share. The binding comes from the slab and the fragment calculated apart, each neutral and as it stands. Kicks are tried until one that takes it off and one that doesn't lie within 6%. That assumes that a stronger kick never does less, which can fail where the atom runs into others or can take them with it. Where that seemed likely, a weaker kick was tried too.", "limits": "This is one site and one direction, and counts only the first flight. What leaves is taken to be neutral, and the electrons stay in their lowest state that was found. Their total spin is free to change, which a real flight may be too quick for, and would then cost more. There are no vibrations, which would spread the threshold, and no spin–orbit coupling, which would lower it for a heavy open-shell atom. It isn't the ion energy at which sputtering begins, since an ion passes on only part of its energy, and that has to be turned outwards.", "check_against_measurements": "Three thresholds in r²SCAN were checked against electron-beam damage. A threshold's largest part is the energy to free an atom, which was checked by 24 elements' cohesive energies, without zero-point or spin–orbit terms. In r²SCAN those are a mean of 0.36 eV (6%) off, and the differences between elements 0.51 eV (25%), of which 94% have the right sign. The three thresholds meet the marks that were set beforehand, but those differences miss theirs, of 20%, so a comparison between elemental solids is rough. Si's own cohesive energy is 4.67 eV, 0.2% over its sublimation enthalpy at 298 K (CODATA, 1989). Its bonds to other elements weren't checked.", "slab": "ClH₂₃Si₅₆, over 118 Å². The slab was cut from the bulk crystal, with 7 atomic layers and an H-capped back. The lowest 2 layers and their H are held. Of the surface before its modification: This is the flat monohydride, whereas a wafer that was last cleaned in HF is rougher and richer in H. The modified layer is the lowest, in r²SCAN+rVV10 in our DFT code, of those that learned potentials proposed after 4,573 trial structures. A plasma leaves a layer that is less ordered, and often thicker. Its lattice is r²SCAN+rVV10's, from our DFT code. Its free atoms were relaxed in r²SCAN in VASP, to a largest force of 0.04 eV/Å.", "threshold_in_r²SCAN": {"eV": 9.48, "between_eV": [9.271, 9.692], "found": "as the middle of those two kicks, to within 2.2%", "the_Si_leaves_just_above_it_as": "SiCl", "ratio_to_the_frozen_removal_energy": 1.48, "note": "After a kick of 9.271 eV, SiCl turns back, with any bonds to the slab stretched far or broken. It then still has 0.8 eV of sideways motion, and wasn't followed further, so it might bounce off, and a kick under this threshold remove it in the end."}, "the_kicked_atoms": {"about": "In r²SCAN, before the kick. Bonds are judged by distance, up to 1.25 times the covalent radii's sum, but none is counted between a compound's cations, and only one for an H on a non-metal. Bader's charges scatter by about 0.1 e between like atoms, and divide a bond between the host's own atoms unreliably.", "kicked_mass_Da": 63.5, "depth_of_the_Si_under_the_highest_atom_Å": 1.94, "bonds_to_the_rest_Å": {"Si–Si": [2.35, 2.35, 2.41]}, "bonds_within_the_group_Å": {"Si–Cl": [2.08]}, "Bader_charges_e": {"the_kicked_Si": 0.57, "the_whole_group": -0.19, "mean_of_the_atoms_that_hold_it": {"Si": 0.21}}, "the_slab's_gap_on_these_k_points_eV": 1.7}, "frozen_removal_energy": {"about": "The energy to take the kicked atoms far away with every atom frozen, theirs and the slab's, as single points on the r²SCAN structure. The slab and the free atoms are each neutral, and each the lowest that a few starting spins led to. The other methods start from r²SCAN's electronic states, and only rVV10 has long-range dispersion. Nothing relaxes, so it's more than a desorption energy.", "eV": {"r²SCAN": 6.41, "r²SCAN+rVV10": 6.63, "PBEsol": 6.42, "RPBE": 5.67, "HSE06": 6.48}, "the_methods": "agree that it costs energy", "spread_eV": 0.96, "spread_%_of_r²SCAN's": 14.9, "moments_in_r²SCAN_μB": {"free SiCl": 1, "the slab that is left": 1.0}}, "trials_in_r²SCAN": [{"kick_eV": 9.271, "outcome": "the Si turned back, while still moving fast sideways", "after_fs": 338, "steps_calculated": 157, "highest_rise_of_the_group's_centre_Å": 3.92, "gained_by_changes_of_spin_state_eV": 0.01, "drift_of_the_total_energy_%_of_the_kick": 1.9}, {"kick_eV": 9.692, "outcome": "SiCl leaves", "after_fs": 165, "steps_calculated": 79, "highest_rise_of_the_group's_centre_Å": 4.22, "kinetic_energy_along_the_normal_eV": 0.54, "binding_that_remains_eV": 0.13, "spare_eV": 0.34, "gained_by_changes_of_spin_state_eV": 0.03, "drift_of_the_total_energy_%_of_the_kick": 1.3}, {"kick_eV": 9.915, "outcome": "SiCl leaves", "after_fs": 156, "steps_calculated": 75, "highest_rise_of_the_group's_centre_Å": 4.3, "kinetic_energy_along_the_normal_eV": 0.81, "binding_that_remains_eV": 0.12, "spare_eV": 0.63, "gained_by_changes_of_spin_state_eV": 0.03, "drift_of_the_total_energy_%_of_the_kick": 1.1}, {"kick_eV": 11.59, "outcome": "SiCl leaves", "after_fs": 109, "steps_calculated": 62, "highest_rise_of_the_group's_centre_Å": 4.29, "kinetic_energy_along_the_normal_eV": 2.98, "binding_that_remains_eV": 0.16, "spare_eV": 2.76, "gained_by_changes_of_spin_state_eV": 0.1, "drift_of_the_total_energy_%_of_the_kick": 0.7}], "the_slowest_flight_that_left": {"about": "In r²SCAN, after the kick of 9.692 eV. The rise, the kinetic energy and the pull are along the normal, for the centre of mass of the kicked atoms with any ligands that hung on them, less any that have broken away. Their moment is that within the PAW spheres, which hold only part of it.", "columns": ["fs", "rise_Å", "kinetic_energy_eV", "the_cell's_potential_energy_eV", "pull_back_eV_per_Å", "moment_μB"], "rows": [[9.64, 0.51, 8.72, 0.93, 3.42, 0.0], [20.01, 1.02, 6.65, 2.66, 4.57, 0.0], [33.35, 1.55, 4.25, 4.68, 3.73, 0.0], [48.57, 2.05, 2.86, 5.95, 2.2, 0.0], [66.17, 2.52, 2.06, 6.7, 1.55, 0.0], [88.17, 3.02, 1.34, 7.11, 1.29, 0.0], [116.77, 3.53, 0.87, 7.48, 0.67, 0.18], [149.77, 4.02, 0.6, 7.81, 0.39, 0.27]], "hardest_pull_eV_per_Å": 4.61, "at_a_rise_of_Å": 1.17, "as_SiCl_comes_clear": {"angle_from_the_normal_deg": 42, "kinetic_energy_of_its_sideways_motion_eV": 0.43, "kinetic_energy_of_its_rotation_and_vibration_eV": 0.65, "kinetic_energy_of_the_slab_eV": 0.95, "largest_move_of_an_atom_of_the_slab_Å": 1.03}}, "tests_of_the_method": {"The frozen removal energy in r²SCAN on a Γ-centred 3×3 mesh": {"eV": 6.41, "difference_eV": 0.0, "difference_%": 0.0}}, "structure": {"about": "In Å, with atoms counted from 0.", "cell": [[10.872, 0.0, 0.0], [0.0, 10.872, 0.0], [0.0, 0.0, 24.8]], "symbols": ["Si", "Si", "Si", "Si", "Si", "Si", "Si", "Si", "Si", "Si", "Si", "Si", "Si", "Si", "Si", "Si", "H", "H", "H", "H", "H", "H", "H", "H", "H", "H", "H", "H", "H", "H", "H", "H", "Si", "Si", "Si", "Si", "Si", "Si", "Si", "Si", "Si", "Si", "Si", "Si", "Si", "Si", "Si", "Si", "Si", "Si", "Si", "Si", "Si", "Si", "Si", "Si", "Si", "Si", "Si", "Si", "Si", "Si", "Si", "Si", "Si", "Si", "Si", "Si", "Si", "Si", "Si", "Si", "H", "H", "H", "H", "H", "H", "Cl", "H"], "positions": [[5.436, 5.436, 2.928], [8.154, 8.154, 2.928], [5.436, 0.0, 2.928], [8.154, 2.718, 2.928], [0.0, 5.436, 2.928], [2.718, 8.154, 2.928], [0.0, 0.0, 2.928], [2.718, 2.718, 2.928], [9.513, 6.795, 4.287], [1.359, 9.513, 4.287], [9.513, 1.359, 4.287], [1.359, 4.077, 4.287], [4.077, 6.795, 4.287], [6.795, 9.513, 4.287], [4.077, 1.359, 4.287], [6.795, 4.077, 4.287], [4.63, 4.63, 2.006], [6.242, 6.242, 2.006], [7.348, 7.348, 2.006], [8.959, 8.959, 2.006], [4.632, 10.068, 2.0], [6.239, 0.804, 2.0], [7.35, 1.914, 2.0], [8.957, 3.522, 2.0], [0.804, 6.239, 2.0], [10.068, 4.632, 2.0], [3.522, 8.957, 2.0], [1.914, 7.35, 2.0], [0.806, 0.806, 2.006], [10.066, 10.066, 2.006], [1.912, 1.912, 2.006], [3.524, 3.524, 2.006], [8.177, 5.413, 5.643], [0.023, 8.132, 5.643], [8.13, 0.024, 5.644], [10.848, 2.742, 5.643], [2.694, 5.459, 5.644], [5.413, 8.177, 5.644], [2.743, 10.847, 5.643], [5.458, 2.695, 5.643], [1.359, 6.796, 7.082], [4.078, 9.512, 7.086], [1.36, 1.358, 6.913], [4.077, 4.077, 6.917], [6.795, 6.794, 6.918], [9.512, 9.513, 6.917], [6.793, 1.359, 7.082], [9.512, 4.077, 7.083], [-0.003, 5.441, 8.481], [2.72, 8.15, 8.485], [0.006, -0.002, 8.23], [2.72, 2.712, 8.23], [5.436, 5.435, 8.232], [8.155, 8.153, 8.232], [5.439, -0.002, 8.486], [8.148, 2.721, 8.481], [4.154, 6.714, 9.726], [6.874, 9.434, 9.726], [4.003, 1.433, 9.725], [6.716, 4.154, 9.727], [9.434, 6.872, 9.727], [1.283, 9.585, 9.725], [9.579, 1.277, 9.714], [1.439, 4.01, 9.714], [3.225, 4.926, 10.948], [5.945, 7.644, 10.944], [2.215, 0.502, 10.941], [4.928, 3.223, 10.947], [7.648, 5.94, 10.949], [10.366, 8.66, 10.948], [8.663, 10.363, 10.948], [0.51, 2.207, 10.906], [5.305, 2.842, 12.34], [8.026, 5.56, 12.341], [2.564, 0.151, 12.348], [5.564, 8.023, 12.337], [2.838, 5.303, 12.338], [10.745, 8.281, 12.34], [-0.036, 2.753, 12.842], [8.285, 10.749, 12.338]], "held_atoms": [0, 1, 2, 3, 4, 5, 6, 7, 8, 9, 10, 11, 12, 13, 14, 15, 16, 17, 18, 19, 20, 21, 22, 23, 24, 25, 26, 27, 28, 29, 30, 31], "kicked_atoms": [71, 78], "direction_of_the_kick": [0, 0, 1], "moves_of_over_0.2_Å_by_the_end_of_the_trial_at_9.692_eV": {"Si 49": [-0.01, 0.03, 0.21], "Si 50": [0.1, 0.07, 0.22], "Si 51": [-0.07, -0.1, 0.22], "Si 54": [-0.03, 0.01, 0.21], "Si 56": [-0.15, -0.07, 0.18], "Si 57": [0.07, 0.15, 0.18], "Si 58": [0.02, -0.1, 0.36], "Si 61": [0.1, -0.02, 0.36], "Si 62": [0.2, 0.33, -0.02], "Si 63": [-0.33, -0.2, -0.02], "Si 64": [-0.29, -0.18, 0.07], "Si 66": [0.32, -0.32, 0.56], "Si 67": [-0.11, 0.06, 0.19], "Si 69": [-0.06, 0.11, 0.19], "Si 70": [0.18, 0.3, 0.07], "Si 71": [0.13, -0.13, 4.14], "H 72": [-0.11, 0.26, 0.23], "H 74": [0.71, -0.71, 0.23], "H 76": [-0.23, -0.11, 0.06], "H 77": [-0.26, 0.11, 0.23], "Cl 78": [1.26, -1.27, 4.29], "H 79": [0.11, 0.24, 0.06]}}, "run_times": ["r²SCAN relaxation in VASP (80 atoms): 206 s on 32 vCPUs (AMD EPYC).", "single point in VASP (r²SCAN), 7 runs (78 to 80 atoms): 55 to 830 s each on 32 vCPUs (AMD EPYC, Intel Xeon).", "single points of a free atom or molecule in VASP, in several spin states (r²SCAN), 4 runs (2 atoms): 39 to 76 s each on 16 vCPUs (AMD EPYC, Intel Xeon).", "a leg of a r²SCAN trajectory in VASP, 10 runs (80 atoms): 1,890 to 4,787 s each on 32 vCPUs (AMD EPYC).", "single points in VASP (r²SCAN, r²SCAN+rVV10, PBEsol, RPBE), 2 runs (78 to 80 atoms): 164 to 335 s each on 32 vCPUs (AMD EPYC, Intel Xeon).", "single points of a free atom or molecule in VASP, in several spin states (r²SCAN, r²SCAN+rVV10, PBEsol, RPBE) (2 atoms): 61 s on 16 vCPUs (AMD EPYC).", "r²SCAN single point in VASP, with Bader's charges by critic2 (80 atoms): 93 s on 32 vCPUs (Intel Xeon).", "single points in VASP (r²SCAN, HSE06), 2 runs (78 to 80 atoms): 446 to 1,366 s each on 32 vCPUs (AMD EPYC, Intel Xeon).", "single points of a free atom or molecule in VASP, in several spin states (r²SCAN, HSE06) (2 atoms): 39 s on 16 vCPUs (Intel Xeon)."]}